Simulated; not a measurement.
{"formula": "V3O7", "space_group": "Pmmn", "property": "magnetic ordering temperature, exchange couplings and magnons", "method": {"name": "r²SCAN+U+rVV10 (U = 1 eV on V) fit to collinear orders' energies, with a classical Monte Carlo", "program": "The DFT code and UppASD 6.0.2", "known_error": "On oxides and fluorides with a U it was mostly too low, and came within a quarter of the measured ordering temperature for 7 of 9 in our first test but only 1 of 11 in a second, where it gave 0.1 to 2 times the measured one, and it was far too high for a ferromagnetic iodide."}, "notes": ["These values belong to the calculated collinear order, which may well not be the real one, and another order would have others.", "The couplings are from the energies of collinear orders, with the relaxed crystal held. 13 runs were made, in cells of up to 40 atoms. The k-meshes have 40 to 80 points.", "The Curie–Weiss temperature is much rougher than an ordering temperature, and can have the wrong sign where couplings compete.", "A coupling's neighbours are the number of such pairs that an atom of its first site has, on average.", "With the same couplings, quantum spins S would have mean-field and Curie–Weiss temperatures (S + 1)/S times as large as these classical ones.", "With a U the couplings and magnons may still be too strong. Classical spins order too low, which can hide that in the temperature.", "An element's sites are numbered as they come in the structure.", "The remaining notes are on the crystal's structure and ground state.", "r²SCAN+U+rVV10 can choose the wrong magnetic order, or give one to a crystal that really has none.", "A U can give moments to a compound with one d electron that really has none, as it does the metal SrVO₃, and VO₂, whose ions really pair."], "caution": "The crystal's structure or ground state is in some doubt; see the notes after the results.", "structure": {"origin_choice": 2, "cell": {"a": 5.393, "b": 10.659, "c": 4.196}, "sites": [["V", "2a", 0.25, 0.25, 0.119], ["V", "4e", 0.25, 0.5234, 0.8878], ["O", "2a", 0.25, 0.25, 0.4977], ["O", "4e", 0.25, 0.5294, 0.5128], ["O", "8g", 0.0206, 0.1144, 0.9989]], "relaxed_in": "r²SCAN+U+rVV10 (U = 1 eV on V)", "starting_structure": "a calculated one from the Alexandria database"}, "values": {"curie_temperature_K": 3.5, "mean_field_temperature_K": 5.1, "curie_weiss_temperature_K": 5.1, "model_keeps_the_order": true, "magnon_bandwidth_meV": 5.8, "spin_wave_stiffness_meV_Å2": 11, "exchange_stiffness_pJ_per_m": 0.04, "mean_spins_with_what_they_induce_μB": {"V1": 1.0}, "chief_couplings": [{"pair": "V1–V1", "distance_Å": 4.2, "neighbours": 2, "J_meV": 0.07}, {"pair": "V1–V1", "distance_Å": 5.39, "neighbours": 2, "J_meV": -0.08}, {"pair": "V1–V1", "distance_Å": 6.06, "neighbours": 4, "J_meV": 0.3}, {"pair": "V1–V1", "distance_Å": 6.77, "neighbours": 4, "J_meV": 0.0}, {"pair": "V1–V1", "distance_Å": 6.83, "neighbours": 4, "J_meV": 0.03}]}, "measured": ["Measured on V3O7 (C2/c): Curie-Weiss temperature 10 K (high-temperature fit, uncertainty 5 K).", "Measured on V3O7 (C2/c): Curie-Weiss temperature 10 K (uncertainty 5 K, V2O5 susceptibility subtracted)."], "ground_state": {"method": "r²SCAN+U+rVV10", "program": "dft", "energy_above_hull_meV_per_atom": 40, "magnetic_order": "ferromagnetic", "kind_of_order_is_decided_in_this_method": false}, "notes_on_the_results": {"notes": ["They are fitted to E = −Σ J e·e over pairs of unit vectors, so a positive J favours parallel spins. There are 5 couplings, out to 6.8 Å, which take in those of longer bonds. The fit misses the energies by 0.00 meV per spin, where those energies span 1.5 meV per spin.", "All of one atom's couplings add up to: V1 +1.31 meV.", "In the model this order is stable against every small turn, so no spiral, canting or other order lies lower.", "The magnons are from linear spin-wave theory without anisotropy. Their stiffness is the geometric mean of three principal values that run from 5.1 to 34 meV Å².", "The remaining notes are on the crystal's structure and ground state.", "Another structure of this formula, one from the Materials Project in space group C2/c, lies 36 meV per atom below the crystal.", "The magnetic order is undecided, since the lowest states are too close to rank with confidence."]}, "run_times": {"this_property": ["r²SCAN+U+rVV10 single point, 13 runs (spin-polarised): from 9 s (20 atoms, 80 k-points) to 40 s (40 atoms, 48 k-points) on 16 vCPUs (AMD EPYC), summing to 5.3 min.", "UppASD, classical Heisenberg Monte Carlo temperature scan with the model's ground state and spin waves (2 spins and 16 couplings per cell, supercells of some thousands of spins): 16 s on 16 vCPUs (Intel Xeon).", "Together these used 89 vCPU-minutes."]}}